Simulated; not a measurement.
{"material": "HfGa₃ on AlN(10-10)", "family": "contacts to nitride semiconductors", "design": {"semiconductor": "AlN", "face": "(10-10)", "contact": "HfGa3"}, "name": "HfGa₃ on AlN(10-10)", "semiconductor": "AlN", "semiconductor_face": "(10-10)", "contact": "HfGa3", "contact_structure": "relaxed from COD 1522705", "contact_space_group": "I4/mmm", "spin": "none, so any magnetic order is left out", "terminating_element": null, "segregated_element": null, "method": "Periodic cells of alternating semiconductor and contact, each with two interfaces and its own orientation of the contact, which takes the strain. The learned potential PET-MAD chose each cell's endings and arrangement. Our DFT code then relaxed all but the semiconductor's middle in r²SCAN (PAW, 480 eV). A barrier joins r²SCAN's Fermi level to the bulk's HSE06 band edges through the electrostatic potential in that middle, with spin–orbit coupling in the valence edge. It and the interface energy are means of the cell's two interfaces. The interface energy is against the bulk semiconductor and the strained contact, whose strain energy is the learned potential's, at the chemical potentials given, which are in the middle of any range that is left free, and against the pure element for any added atoms. That with no reservoir has each cell at the potentials that favour it least, of those that the two crystals allow. A relaxation has settled once its forces are under 0.12 eV/Å and the next step promises under 0.03 eV, or once they are under 0.35 eV/Å and two steps have gained under 0.03 eV.", "check_against_measurements": {"summary": "This method failed its comparison with measurements on such contacts. Against published electron barriers of 13 contacts on GaN and AlN, it was 1.16 eV off (root mean square), though studies of n-type and p-type layers differ by more than that among themselves. Within one study, the difference between two contacts was 1.00 eV off, which is worse than the 0.42 eV of predicting none. AlGaN₂, BN, most compounds and interface energies are unchecked. That comparison came before the search was made to favour stoichiometric faces, and a rerun of most of its cases was still worse than predicting none. The calculated gaps of GaN and AlN are 3.15 and 5.61 eV, against a measured 3.43 (Liu et al., MRS Proceedings) and 6.02 (Physical Review B 82, 075208, 2010). So these values are this method's, and aren't known to be a real contact's.", "properties": {}}, "notes": ["every interface is clean and at 0 K; the search lets the outer 3 to 4 Å of each crystal mix, which for a reactive metal can take up most or all of the contact, as that may be only 11 Å thick", "the search is short and can miss the lowest arrangement, and the barriers have no image lowering or band bending", "the k-mesh is shifted to leave out the zone's centre, so states at a band's very edge aren't sampled; a negative barrier means that the Fermi level lies in the band, and its size is rough", "VASP supplied the band edges' small steps from the k-mesh to the true extrema, and the spin–orbit shift", "in choosing the cells, any more or less N than a stoichiometric face has was priced at whichever end of the semiconductor's range of chemical potentials favours it least"], "electron_barrier_eV": 2.35, "hole_barrier_eV": 3.25, "hse06_band_gap_eV": 5.61, "interface_energy_J_per_m2": 2.05, "interface_energy_with_no_reservoir_J_per_m2": 2.22, "values_are": "means over the cells", "cells_without_a_result": 0, "barrier_standard_error_eV": 0.19, "barrier_standard_error_is": "from the 0.27 eV by which such a contact's cells usually scatter", "chemical_potentials_against_the_elements_eV": {"Al": -1.63, "N": -1.63, "Hf": -0.82, "Ga": -0.28}, "cells": [{"contact_face": "(103)", "contact_strains_percent": [6.7, 2.3], "area_angstrom2": 61.8, "formula": "Al71Ga35Hf13N72", "electron_barrier_eV": 2.27, "hole_barrier_eV": 3.34, "interface_energy_J_per_m2": 1.9, "rough_electron_barriers_at_the_semiconductors_upper_and_lower_faces_from_the_field_in_its_middle_eV": [2.12, 2.43], "k_mesh": [4, 4, 1], "largest_force_eV_per_angstrom": 0.09, "relaxation_settled": true, "thickest_mixed_layer_angstrom": 0.0, "contact_atoms": 48, "contact_atoms_over_3.6_angstrom_from_the_semiconductors": 33, "structure_from_the_learned_potential": {"lattice_angstrom": [[6.212, 4.974, 0.0], [-6.212, 4.974, 0.0], [2.51, 3.098, 38.619]], "species": ["Ga", "Ga", "Ga", "Ga", "Ga", "Ga", "Hf", "Ga", "Hf", "Ga", "Ga", "Ga", "Hf", "N", "Al", "Al", "Al", "N", "N", "N", "Al", "Al", "N", "Al", "Al", "N", "N", "N", "Al", "N", "Al", "N", "N", "Al", "Al", "Al", "N", "N", "N", "N", "N", "Al", "Al", "Al", "Al", "Al", "N", "Al", "N", "Al", "N", "Al", "N", "Al", "N", "Al", "N", "Al", "N", "Al", "N", "Al", "N", "Al", "N", "Al", "N", "Al", "N", "Al", "N", "Al", "N", "Al", "N", "Al", "N", "Al", "N", "Al", "N", "Al", "N", "Al", "N", "Al", "N", "Al", "N", "Al", "N", "Al", "N", "Al", "N", "Al", "N", "Al", "N", "Al", "N", "Al", "N", "Al", "N", "Al", "N", "Al", "N", "Al", "N", "Al", "N", "Al", "N", "Al", "N", "Al", "N", "Al", "N", "Al", "N", "Al", "N", "Al", "Al", "Al", "Al", "N", "N", "N", "N", "N", "Al", "Al", "N", "N", "Al", "Al", "N", "Al", "Al", "Al", "N", "N", "N", "Al", "N", "N", "Al", "N", "N", "Al", "Al", "N", "Hf", "Ga", "Hf", "Ga", "Ga", "Ga", "Ga", "Ga", "Ga", "Hf", "Hf", "Ga", "Ga", "Ga", "Ga", "Ga", "Ga", "Hf", "Hf", "Ga", "Ga", "Ga", "Ga", "Ga", "Ga", "Hf", "Hf", "Ga", "Ga", "Ga", "Ga", "Ga", "Ga", "Hf", "Hf"], "cartesian_positions_angstrom": [[3.936, 5.084, -15.972], [0.699, 2.921, -15.825], [-3.989, 5.819, -16.127], [-0.577, 7.701, -15.087], [1.307, 5.143, -14.75], [-1.708, 2.93, -14.657], [0.092, 0.377, -14.342], [-3.396, 4.878, -13.866], [3.127, 2.822, -13.621], [3.498, 5.826, -13.602], [-0.96, 5.612, -13.531], [0.279, 2.569, -12.912], [1.292, 7.647, -12.862], [3.126, 3.073, -11.433], [0.034, 9.947, -11.306], [3.113, 4.973, -11.215], [-0.032, 5.003, -11.16], [-3.235, 3.056, -11.204], [0.116, 8.009, -11.152], [-0.006, 3.144, -11.106], [-3.118, 4.914, -11.142], [-1.534, 7.475, -10.399], [4.676, 5.546, -10.371], [-1.607, 2.478, -10.363], [1.587, 2.503, -10.337], [1.564, 5.554, -10.32], [-4.656, 5.592, -10.328], [-1.591, 5.584, -10.307], [1.577, 7.445, -10.116], [-1.558, 8.053, -8.587], [4.668, 4.978, -8.533], [-1.573, 3.073, -8.558], [1.575, 3.073, -8.55], [-1.565, 4.973, -8.495], [1.557, 4.954, -8.485], [-4.664, 5.001, -8.494], [1.553, 8.076, -8.421], [3.112, 5.568, -7.638], [-0.002, 5.567, -7.635], [-0.009, 0.603, -7.635], [-3.106, 5.574, -7.62], [-0.004, 2.496, -7.642], [-3.093, 7.468, -7.628], [-0.028, 7.47, -7.602], [3.123, 7.466, -7.583], [-0.001, 4.983, -5.817], [0.001, 3.085, -5.852], [-3.106, 4.988, -5.812], [-3.1, 3.09, -5.819], [3.11, 4.983, -5.819], [3.108, 3.087, -5.845], [-0.002, 0.017, -5.821], [-0.01, 8.063, -5.831], [-1.553, 2.501, -4.931], [4.659, 5.576, -4.931], [1.553, 7.475, -4.931], [1.553, 5.576, -4.931], [1.553, 2.501, -4.931], [-4.659, 5.576, -4.931], [-1.553, 7.475, -4.931], [-1.553, 5.576, -4.931], [1.553, 4.988, -3.138], [1.553, 3.089, -3.138], [-1.553, 4.988, -3.138], [-1.553, 3.089, -3.138], [4.659, 4.988, -3.138], [-1.553, 8.062, -3.138], [-4.659, 4.988, -3.138], [1.553, 8.062, -3.138], [0.0, 2.501, -2.242], [0.0, 0.602, -2.242], [-3.106, 2.501, -2.242], [3.106, 5.576, -2.242], [3.106, 2.501, -2.242], [-3.106, 5.576, -2.242], [0.0, 7.475, -2.242], [0.0, 5.576, -2.242], [3.106, 4.988, -0.448], [3.106, 3.089, -0.448], [0.0, 4.988, -0.448], [0.0, 3.089, -0.448], [0.0, 0.014, -0.448], [0.0, 8.062, -0.448], [-3.106, 4.988, -0.448], [-3.106, 3.089, -0.448], [1.553, 2.501, 0.448], [-4.659, 5.576, 0.448], [-1.553, 2.501, 0.448], [4.659, 5.576, 0.448], [-1.553, 7.475, 0.448], [-1.553, 5.576, 0.448], [1.553, 7.475, 0.448], [1.553, 5.576, 0.448], [4.659, 4.988, 2.242], [-1.553, 8.062, 2.242], [1.553, 4.988, 2.242], [1.553, 3.089, 2.242], [-4.659, 4.988, 2.242], [1.553, 8.062, 2.242], [-1.553, 4.988, 2.242], [-1.553, 3.089, 2.242], [3.106, 2.501, 3.138], [-3.106, 5.576, 3.138], [0.0, 2.501, 3.138], [0.0, 0.602, 3.138], [0.0, 7.475, 3.138], [0.0, 5.576, 3.138], [-3.106, 2.501, 3.138], [3.106, 5.576, 3.138], [0.0, 0.014, 4.931], [0.0, 8.062, 4.931], [3.106, 4.988, 4.931], [3.106, 3.089, 4.931], [-3.106, 4.988, 4.931], [-3.106, 3.089, 4.931], [0.0, 4.988, 4.931], [0.0, 3.089, 4.931], [-1.558, 7.47, 5.815], [-1.558, 5.576, 5.846], [1.556, 2.503, 5.822], [-4.65, 5.577, 5.837], [1.556, 7.471, 5.817], [1.553, 5.573, 5.847], [-1.554, 2.502, 5.809], [4.655, 5.577, 5.821], [4.651, 4.979, 7.579], [-4.635, 4.982, 7.604], [1.559, 4.983, 7.626], [-1.569, 4.983, 7.624], [-1.558, 3.093, 7.616], [-1.569, 8.054, 7.642], [1.565, 3.087, 7.649], [1.56, 8.054, 7.643], [0.0, 0.616, 8.438], [-0.008, 7.438, 8.474], [-0.011, 2.512, 8.487], [-0.014, 5.558, 8.526], [3.131, 5.569, 8.533], [3.128, 7.474, 8.514], [-3.112, 7.453, 8.543], [-3.11, 5.56, 8.597], [0.017, 9.952, 10.146], [-0.038, 4.978, 10.303], [3.158, 4.996, 10.305], [0.013, 8.057, 10.287], [-0.053, 3.096, 10.316], [-3.044, 3.088, 10.355], [-3.126, 4.988, 10.418], [3.05, 3.087, 10.42], [1.573, 5.612, 11.05], [1.593, 7.497, 11.15], [-4.771, 5.541, 11.208], [4.767, 5.478, 11.23], [1.452, 2.453, 11.224], [-1.537, 2.43, 11.286], [-1.546, 5.585, 11.317], [-1.525, 7.615, 11.607], [1.579, 5.229, 12.884], [0.084, 0.363, 12.958], [-1.427, 5.197, 13.449], [1.79, 7.931, 13.609], [0.556, 2.957, 13.715], [3.831, 4.949, 14.422], [-0.786, 7.69, 14.444], [-3.804, 5.354, 14.658], [-1.93, 2.86, 15.058], [1.087, 5.371, 15.359], [-0.094, 0.509, 15.881], [2.883, 2.809, 15.78], [1.64, 8.037, 16.199], [-1.358, 5.259, 16.578], [3.49, 5.562, 17.04], [0.385, 2.915, 16.894], [-3.936, 5.483, 17.54], [-0.852, 7.961, 17.466], [-2.128, 2.954, 18.07], [1.03, 5.584, 18.202], [-0.223, 0.52, 18.777], [2.743, 3.186, 18.521], [1.591, 8.042, 19.259], [-1.557, 5.579, 19.335], [0.262, 3.148, 19.856], [3.431, 5.602, 19.897], [-4.0, 5.619, 20.427], [-0.863, 7.908, 20.242], [-2.325, 3.308, 20.944], [0.925, 5.618, 21.191], [-0.189, 0.916, 21.602], [2.578, 3.026, 21.455], [-1.655, 5.768, 22.351], [1.378, 8.295, 22.203]]}, "structure_relaxed_in_r2scan": {"lattice_angstrom": [[6.212, 4.974, 0.0], [-6.212, 4.974, 0.0], [2.369, 3.009, 38.59]], "species": ["Ga", "Ga", "Ga", "Ga", "Ga", "Ga", "Hf", "Ga", "Hf", "Ga", "Ga", "Ga", "Hf", "N", "Al", "Al", "Al", "N", "N", "N", "Al", "Al", "N", "Al", "Al", "N", "N", "N", "Al", "N", "Al", "N", "N", "Al", "Al", "Al", "N", "N", "N", "N", "N", "Al", "Al", "Al", "Al", "Al", "N", "Al", "N", "Al", "N", "Al", "N", "Al", "N", "Al", "N", "Al", "N", "Al", "N", "Al", "N", "Al", "N", "Al", "N", "Al", "N", "Al", "N", "Al", "N", "Al", "N", "Al", "N", "Al", "N", "Al", "N", "Al", "N", "Al", "N", "Al", "N", "Al", "N", "Al", "N", "Al", "N", "Al", "N", "Al", "N", "Al", "N", "Al", "N", "Al", "N", "Al", "N", "Al", "N", "Al", "N", "Al", "N", "Al", "N", "Al", "N", "Al", "N", "Al", "N", "Al", "N", "Al", "N", "Al", "N", "Al", "Al", "Al", "Al", "N", "N", "N", "N", "N", "Al", "Al", "N", "N", "Al", "Al", "N", "Al", "Al", "Al", "N", "N", "N", "Al", "N", "N", "Al", "N", "N", "Al", "Al", "N", "Hf", "Ga", "Hf", "Ga", "Ga", "Ga", "Ga", "Ga", "Ga", "Hf", "Hf", "Ga", "Ga", "Ga", "Ga", "Ga", "Ga", "Hf", "Hf", "Ga", "Ga", "Ga", "Ga", "Ga", "Ga", "Hf", "Hf", "Ga", "Ga", "Ga", "Ga", "Ga", "Ga", "Hf", "Hf"], "cartesian_positions_angstrom": [[4.088, 5.113, -15.919], [0.766, 2.926, -15.762], [-3.902, 5.901, -16.113], [-0.519, 7.742, -15.065], [1.356, 5.164, -14.698], [-1.616, 2.92, -14.601], [0.256, 0.356, -14.264], [-3.249, 4.84, -13.932], [3.132, 2.821, -13.585], [3.528, 5.806, -13.605], [-0.911, 5.694, -13.517], [0.275, 2.498, -12.848], [1.335, 7.701, -12.857], [3.122, 3.086, -11.383], [0.029, 9.955, -11.341], [3.122, 4.99, -11.245], [-0.045, 5.035, -11.177], [-3.236, 3.086, -11.176], [0.106, 8.029, -11.125], [-0.011, 3.181, -11.076], [-3.134, 4.947, -11.2], [-1.535, 7.489, -10.403], [4.67, 5.567, -10.355], [-1.616, 2.499, -10.373], [1.587, 2.516, -10.342], [1.565, 5.57, -10.318], [-4.657, 5.608, -10.322], [-1.605, 5.597, -10.298], [1.567, 7.46, -10.127], [-1.561, 8.063, -8.562], [4.665, 4.989, -8.553], [-1.574, 3.082, -8.537], [1.573, 3.083, -8.529], [-1.572, 4.982, -8.518], [1.557, 4.966, -8.513], [-4.664, 5.011, -8.523], [1.551, 8.084, -8.409], [3.11, 5.574, -7.629], [-0.005, 5.571, -7.632], [-0.009, 0.608, -7.63], [-3.109, 5.58, -7.612], [-0.006, 2.504, -7.651], [-3.095, 7.474, -7.633], [-0.029, 7.477, -7.611], [3.12, 7.473, -7.59], [-0.001, 4.985, -5.833], [0.0, 3.086, -5.84], [-3.108, 4.989, -5.826], [-3.1, 3.091, -5.807], [3.109, 4.985, -5.833], [3.108, 3.088, -5.831], [-0.002, 0.019, -5.837], [-0.009, 8.064, -5.82], [-1.553, 2.501, -4.931], [4.659, 5.576, -4.931], [1.553, 7.475, -4.931], [1.553, 5.576, -4.931], [1.553, 2.501, -4.931], [-4.659, 5.576, -4.931], [-1.553, 7.475, -4.931], [-1.553, 5.576, -4.931], [1.553, 4.988, -3.138], [1.553, 3.089, -3.138], [-1.553, 4.988, -3.138], [-1.553, 3.089, -3.138], [4.659, 4.988, -3.138], [-1.553, 8.062, -3.138], [-4.659, 4.988, -3.138], [1.553, 8.062, -3.138], [0.0, 2.501, -2.242], [0.0, 0.602, -2.242], [-3.106, 2.501, -2.242], [3.106, 5.576, -2.242], [3.106, 2.501, -2.242], [-3.106, 5.576, -2.242], [0.0, 7.475, -2.242], [0.0, 5.576, -2.242], [3.106, 4.988, -0.448], [3.106, 3.089, -0.448], [0.0, 4.988, -0.448], [0.0, 3.089, -0.448], [0.0, 0.014, -0.448], [0.0, 8.062, -0.448], [-3.106, 4.988, -0.448], [-3.106, 3.089, -0.448], [1.553, 2.501, 0.448], [-4.659, 5.576, 0.448], [-1.553, 2.501, 0.448], [4.659, 5.576, 0.448], [-1.553, 7.475, 0.448], [-1.553, 5.576, 0.448], [1.553, 7.475, 0.448], [1.553, 5.576, 0.448], [4.659, 4.988, 2.242], [-1.553, 8.062, 2.242], [1.553, 4.988, 2.242], [1.553, 3.089, 2.242], [-4.659, 4.988, 2.242], [1.553, 8.062, 2.242], [-1.553, 4.988, 2.242], [-1.553, 3.089, 2.242], [3.106, 2.501, 3.138], [-3.106, 5.576, 3.138], [0.0, 2.501, 3.138], [0.0, 0.602, 3.138], [0.0, 7.475, 3.138], [0.0, 5.576, 3.138], [-3.106, 2.501, 3.138], [3.106, 5.576, 3.138], [0.0, 0.014, 4.931], [0.0, 8.062, 4.931], [3.106, 4.988, 4.931], [3.106, 3.089, 4.931], [-3.106, 4.988, 4.931], [-3.106, 3.089, 4.931], [0.0, 4.988, 4.931], [0.0, 3.089, 4.931], [-1.559, 7.472, 5.832], [-1.557, 5.576, 5.835], [1.556, 2.505, 5.838], [-4.649, 5.578, 5.825], [1.559, 7.473, 5.831], [1.554, 5.573, 5.835], [-1.554, 2.503, 5.824], [4.656, 5.577, 5.809], [4.656, 4.987, 7.589], [-4.628, 4.991, 7.616], [1.561, 4.99, 7.636], [-1.565, 4.99, 7.636], [-1.556, 3.098, 7.608], [-1.564, 8.059, 7.635], [1.568, 3.092, 7.642], [1.571, 8.06, 7.63], [0.005, 0.624, 8.421], [0.003, 7.447, 8.488], [-0.011, 2.522, 8.513], [-0.009, 5.568, 8.512], [3.132, 5.581, 8.51], [3.135, 7.488, 8.544], [-3.107, 7.463, 8.57], [-3.101, 5.57, 8.584], [0.036, 9.964, 10.152], [-0.032, 4.991, 10.317], [3.157, 5.007, 10.302], [0.047, 8.07, 10.255], [-0.058, 3.109, 10.304], [-3.029, 3.106, 10.358], [-3.122, 5.013, 10.443], [3.056, 3.102, 10.402], [1.58, 5.636, 11.033], [1.611, 7.52, 11.176], [-4.764, 5.58, 11.178], [4.765, 5.467, 11.177], [1.445, 2.483, 11.256], [-1.529, 2.447, 11.356], [-1.532, 5.638, 11.298], [-1.487, 7.679, 11.591], [1.583, 5.256, 12.886], [0.0, 0.406, 12.978], [-1.476, 5.232, 13.404], [1.63, 7.944, 13.617], [0.607, 2.982, 13.703], [3.762, 4.963, 14.432], [-0.885, 7.731, 14.442], [-3.888, 5.364, 14.609], [-1.937, 2.892, 14.971], [0.978, 5.383, 15.345], [-0.142, 0.562, 15.887], [2.776, 2.848, 15.836], [1.626, 8.005, 16.253], [-1.533, 5.359, 16.408], [3.415, 5.572, 17.012], [0.302, 2.991, 16.949], [-4.019, 5.495, 17.535], [-0.932, 7.93, 17.479], [-2.175, 2.978, 18.059], [0.934, 5.497, 18.192], [-0.3, 0.487, 18.727], [2.738, 3.099, 18.667], [1.559, 8.041, 19.252], [-1.618, 5.474, 19.296], [0.202, 3.096, 19.877], [3.384, 5.596, 19.892], [-4.045, 5.5, 20.417], [-0.874, 7.811, 20.267], [-2.322, 3.203, 21.044], [0.859, 5.577, 21.15], [-0.206, 0.842, 21.562], [2.588, 2.944, 21.454], [-1.698, 5.708, 22.382], [1.347, 8.2, 22.2]]}}, {"contact_face": "(110)", "contact_strains_percent": [0.4, -6.2], "area_angstrom2": 46.3, "formula": "Al54Ga24Hf8N54", "electron_barrier_eV": 2.44, "hole_barrier_eV": 3.17, "interface_energy_J_per_m2": 2.19, "k_mesh": [6, 4, 1], "largest_force_eV_per_angstrom": 0.07, "relaxation_settled": true, "thickest_mixed_layer_angstrom": 0.0, "contact_atoms": 32, "contact_atoms_over_3.6_angstrom_from_the_semiconductors": 20, "structure_from_the_learned_potential": {"lattice_angstrom": [[0.0, 4.974, 0.0], [-9.318, 0.0, 0.0], [0.863, -1.256, 36.133]], "species": ["Ga", "Ga", "Ga", "Ga", "Hf", "Ga", "Ga", "Hf", "Ga", "Ga", "N", "Al", "Al", "Al", "N", "N", "N", "N", "Al", "Al", "N", "Al", "N", "Al", "N", "Al", "Al", "N", "N", "N", "N", "Al", "Al", "Al", "Al", "N", "Al", "N", "Al", "N", "Al", "N", "Al", "N", "Al", "N", "Al", "N", "Al", "N", "Al", "N", "Al", "N", "Al", "N", "Al", "N", "Al", "N", "Al", "N", "Al", "N", "Al", "N", "Al", "N", "Al", "N", "Al", "N", "Al", "N", "Al", "N", "Al", "N", "Al", "N", "Al", "N", "Al", "N", "Al", "N", "Al", "N", "Al", "N", "Al", "N", "Al", "N", "Al", "Al", "Al", "N", "N", "N", "N", "Al", "Al", "N", "N", "Al", "Al", "N", "Al", "Al", "N", "N", "N", "N", "Al", "Al", "Al", "N", "Ga", "Ga", "Hf", "Ga", "Ga", "Hf", "Ga", "Ga", "Ga", "Ga", "Hf", "Hf", "Ga", "Ga", "Ga", "Ga", "Ga", "Ga", "Hf", "Hf", "Ga", "Ga"], "cartesian_positions_angstrom": [[-4.585, 2.87, -15.532], [-9.253, 0.511, -15.323], [-2.298, 4.034, -15.31], [-6.972, 1.802, -15.259], [-4.591, 0.382, -14.096], [-7.259, 4.763, -13.68], [-1.759, 0.691, -13.463], [-9.343, 2.972, -13.546], [-3.268, 2.764, -13.049], [-5.916, 2.59, -12.955], [-9.324, 3.069, -11.372], [-0.018, 4.976, -11.259], [-6.177, 4.964, -11.192], [-3.144, 4.982, -11.184], [-3.112, 3.117, -11.096], [-6.193, 3.088, -11.084], [-7.784, 0.599, -10.375], [-1.547, 0.606, -10.339], [-7.792, 2.492, -10.352], [-1.532, 2.499, -10.342], [-4.662, 0.613, -10.27], [-4.646, 2.493, -10.222], [-7.784, 3.079, -8.562], [-7.773, 4.977, -8.526], [-1.537, 3.081, -8.551], [-1.55, 4.977, -8.512], [-4.659, 4.974, -8.464], [-4.656, 3.087, -8.467], [-9.316, 0.597, -7.638], [-6.229, 0.598, -7.631], [-3.094, 0.6, -7.622], [-9.317, 2.494, -7.623], [-6.23, 2.496, -7.614], [-3.088, 2.496, -7.607], [-6.216, 0.013, -5.818], [-6.218, 3.089, -5.834], [-3.102, 0.012, -5.814], [-3.1, 3.089, -5.83], [0.001, 0.013, -5.823], [0.0, 3.087, -5.841], [-7.765, 2.501, -4.931], [-7.765, 0.602, -4.931], [-4.659, 2.501, -4.931], [-4.659, 0.602, -4.931], [-1.553, 2.501, -4.931], [-1.553, 0.602, -4.931], [-4.659, 0.014, -3.138], [-4.659, 3.089, -3.138], [-1.553, 0.014, -3.138], [-1.553, 3.089, -3.138], [-7.765, 0.014, -3.138], [-7.765, 3.089, -3.138], [-6.212, 2.501, -2.242], [-6.212, 0.602, -2.242], [-3.106, 2.501, -2.242], [-3.106, 0.602, -2.242], [0.0, 2.501, -2.242], [0.0, 0.602, -2.242], [-3.106, 0.014, -0.448], [-3.106, 3.089, -0.448], [0.0, 0.014, -0.448], [0.0, 3.089, -0.448], [-6.212, 0.014, -0.448], [-6.212, 3.089, -0.448], [-4.659, 2.501, 0.448], [-4.659, 0.602, 0.448], [-1.553, 2.501, 0.448], [-1.553, 0.602, 0.448], [-7.765, 2.501, 0.448], [-7.765, 0.602, 0.448], [-1.553, 0.014, 2.242], [-1.553, 3.089, 2.242], [-7.765, 0.014, 2.242], [-7.765, 3.089, 2.242], [-4.659, 0.014, 2.242], [-4.659, 3.089, 2.242], [-3.106, 2.501, 3.138], [-3.106, 0.602, 3.138], [0.0, 2.501, 3.138], [0.0, 0.602, 3.138], [-6.212, 2.501, 3.138], [-6.212, 0.602, 3.138], [0.0, 0.014, 4.931], [0.0, 3.089, 4.931], [-6.212, 0.014, 4.931], [-6.212, 3.089, 4.931], [-3.106, 0.014, 4.931], [-3.106, 3.089, 4.931], [-1.552, 2.501, 5.824], [-1.553, 0.601, 5.841], [-7.769, 2.501, 5.818], [-7.771, 0.603, 5.834], [-4.655, 2.5, 5.814], [-4.653, 0.604, 5.83], [-4.64, 4.985, 7.607], [-7.781, 4.984, 7.613], [-1.551, 4.983, 7.623], [-4.646, 3.088, 7.621], [-7.782, 3.086, 7.631], [-1.548, 3.086, 7.639], [-6.209, 0.602, 8.466], [-6.211, 2.489, 8.464], [-3.101, 2.494, 8.51], [-3.088, 0.597, 8.55], [-0.016, 0.594, 8.562], [-0.006, 2.492, 8.53], [-6.198, 4.979, 10.22], [-6.216, 3.1, 10.268], [-3.08, 4.991, 10.341], [-0.022, 4.982, 10.35], [-3.1, 3.097, 10.335], [-0.016, 3.086, 10.384], [-7.742, 0.598, 11.093], [-4.663, 0.634, 11.088], [-4.696, 2.501, 11.187], [-7.726, 2.476, 11.201], [-1.576, 2.498, 11.26], [-1.551, 0.59, 11.374], [-7.506, 0.056, 12.957], [-4.841, 0.265, 13.022], [-1.522, 0.464, 13.544], [-3.263, 3.204, 13.451], [-8.738, 2.238, 13.733], [-6.081, 2.879, 14.096], [-8.437, 4.274, 15.329], [-3.76, 1.531, 15.241], [-1.373, 2.946, 15.306], [-6.091, 0.411, 15.508], [-3.705, 4.114, 16.562], [-8.377, 1.699, 16.736], [-6.06, 2.93, 16.802], [-1.408, 0.483, 16.54], [-3.729, 1.648, 17.955], [-8.391, 4.181, 18.109], [-6.061, 0.428, 18.159], [-1.403, 2.916, 18.015], [-6.064, 2.942, 19.543], [-1.395, 0.396, 19.398], [-8.452, 1.769, 19.596], [-3.704, 4.117, 19.323]]}, "structure_relaxed_in_r2scan": {"lattice_angstrom": [[0.0, 4.974, 0.0], [-9.318, 0.0, 0.0], [1.049, -1.284, 36.145]], "species": ["Ga", "Ga", "Ga", "Ga", "Hf", "Ga", "Ga", "Hf", "Ga", "Ga", "N", "Al", "Al", "Al", "N", "N", "N", "N", "Al", "Al", "N", "Al", "N", "Al", "N", "Al", "Al", "N", "N", "N", "N", "Al", "Al", "Al", "Al", "N", "Al", "N", "Al", "N", "Al", "N", "Al", "N", "Al", "N", "Al", "N", "Al", "N", "Al", "N", "Al", "N", "Al", "N", "Al", "N", "Al", "N", "Al", "N", "Al", "N", "Al", "N", "Al", "N", "Al", "N", "Al", "N", "Al", "N", "Al", "N", "Al", "N", "Al", "N", "Al", "N", "Al", "N", "Al", "N", "Al", "N", "Al", "N", "Al", "N", "Al", "N", "Al", "Al", "Al", "N", "N", "N", "N", "Al", "Al", "N", "N", "Al", "Al", "N", "Al", "Al", "N", "N", "N", "N", "Al", "Al", "Al", "N", "Ga", "Ga", "Hf", "Ga", "Ga", "Hf", "Ga", "Ga", "Ga", "Ga", "Hf", "Hf", "Ga", "Ga", "Ga", "Ga", "Ga", "Ga", "Hf", "Hf", "Ga", "Ga"], "cartesian_positions_angstrom": [[-4.722, 2.907, -15.535], [-9.42, 0.532, -15.325], [-2.426, 4.134, -15.428], [-7.127, 1.845, -15.192], [-4.72, 0.409, -14.113], [-7.419, 4.896, -13.587], [-1.937, 0.702, -13.482], [-9.44, 3.014, -13.504], [-3.19, 2.926, -13.105], [-5.882, 2.646, -12.957], [-9.323, 3.072, -11.338], [0.027, 4.984, -11.28], [-6.146, 4.989, -11.224], [-3.128, 4.992, -11.175], [-3.108, 3.123, -11.111], [-6.185, 3.11, -11.087], [-7.754, 0.608, -10.356], [-1.519, 0.606, -10.335], [-7.776, 2.499, -10.358], [-1.533, 2.498, -10.353], [-4.644, 0.621, -10.252], [-4.638, 2.499, -10.244], [-7.774, 3.086, -8.549], [-7.761, 4.985, -8.541], [-1.534, 3.084, -8.543], [-1.536, 4.982, -8.528], [-4.652, 4.981, -8.478], [-4.649, 3.092, -8.468], [-9.306, 0.6, -7.632], [-6.22, 0.601, -7.622], [-3.084, 0.6, -7.618], [-9.311, 2.499, -7.63], [-6.222, 2.501, -7.623], [-3.083, 2.5, -7.616], [-6.216, 0.013, -5.826], [-6.217, 3.089, -5.829], [-3.101, 0.013, -5.824], [-3.1, 3.089, -5.825], [0.002, 0.014, -5.833], [0.001, 3.087, -5.836], [-7.765, 2.501, -4.931], [-7.765, 0.602, -4.931], [-4.659, 2.501, -4.931], [-4.659, 0.602, -4.931], [-1.553, 2.501, -4.931], [-1.553, 0.602, -4.931], [-4.659, 0.014, -3.138], [-4.659, 3.089, -3.138], [-1.553, 0.014, -3.138], [-1.553, 3.089, -3.138], [-7.765, 0.014, -3.138], [-7.765, 3.089, -3.138], [-6.212, 2.501, -2.242], [-6.212, 0.602, -2.242], [-3.106, 2.501, -2.242], [-3.106, 0.602, -2.242], [0.0, 2.501, -2.242], [0.0, 0.602, -2.242], [-3.106, 0.014, -0.448], [-3.106, 3.089, -0.448], [0.0, 0.014, -0.448], [0.0, 3.089, -0.448], [-6.212, 0.014, -0.448], [-6.212, 3.089, -0.448], [-4.659, 2.501, 0.448], [-4.659, 0.602, 0.448], [-1.553, 2.501, 0.448], [-1.553, 0.602, 0.448], [-7.765, 2.501, 0.448], [-7.765, 0.602, 0.448], [-1.553, 0.014, 2.242], [-1.553, 3.089, 2.242], [-7.765, 0.014, 2.242], [-7.765, 3.089, 2.242], [-4.659, 0.014, 2.242], [-4.659, 3.089, 2.242], [-3.106, 2.501, 3.138], [-3.106, 0.602, 3.138], [0.0, 2.501, 3.138], [0.0, 0.602, 3.138], [-6.212, 2.501, 3.138], [-6.212, 0.602, 3.138], [0.0, 0.014, 4.931], [0.0, 3.089, 4.931], [-6.212, 0.014, 4.931], [-6.212, 3.089, 4.931], [-3.106, 0.014, 4.931], [-3.106, 3.089, 4.931], [-1.552, 2.502, 5.834], [-1.553, 0.602, 5.835], [-7.771, 2.501, 5.828], [-7.771, 0.602, 5.828], [-4.656, 2.5, 5.822], [-4.654, 0.603, 5.825], [-4.647, 4.989, 7.617], [-7.786, 4.988, 7.62], [-1.56, 4.99, 7.629], [-4.655, 3.091, 7.614], [-7.79, 3.088, 7.628], [-1.556, 3.092, 7.634], [-6.217, 0.604, 8.464], [-6.217, 2.493, 8.481], [-3.112, 2.503, 8.525], [-3.097, 0.606, 8.542], [-0.021, 0.602, 8.546], [-0.016, 2.502, 8.548], [-6.212, 4.978, 10.237], [-6.227, 3.099, 10.258], [-3.1, 5.003, 10.355], [-0.026, 4.993, 10.348], [-3.119, 3.111, 10.319], [-0.025, 3.097, 10.377], [-7.752, 0.6, 11.097], [-4.681, 0.646, 11.087], [-4.709, 2.519, 11.213], [-7.727, 2.474, 11.212], [-1.598, 2.536, 11.277], [-1.556, 0.626, 11.339], [-7.73, -0.098, 12.96], [-5.019, 0.38, 13.007], [-1.409, 0.437, 13.482], [-3.247, 3.298, 13.446], [-8.651, 2.285, 13.749], [-5.991, 2.926, 14.116], [-8.293, 4.231, 15.474], [-3.602, 1.565, 15.206], [-1.292, 2.911, 15.31], [-6.006, 0.462, 15.513], [-3.621, 4.129, 16.484], [-8.279, 1.716, 16.792], [-5.946, 2.928, 16.84], [-1.273, 0.424, 16.496], [-3.66, 1.656, 17.94], [-8.323, 4.19, 18.169], [-5.988, 0.442, 18.199], [-1.341, 2.897, 17.98], [-6.021, 2.959, 19.632], [-1.365, 0.4, 19.381], [-8.397, 1.738, 19.651], [-3.686, 4.149, 19.296]]}}], "notes_on_the_results": {"notes": ["the search could add or remove atoms at the chemical potentials given, as if from a reservoir, and the interface energy includes what that gained; had the two crystals been their only source, with pure elements left over, the same cells would give 2.22 J/m², or less if those elements reacted in turn"]}, "run_times": ["structure search with the learned potential PET-MAD, 2 runs (140 to 191 atoms): 558 to 574 s each on 16 vCPUs (Intel Xeon).", "r²SCAN relaxation in our DFT code, 2 runs (140 to 191 atoms): 307 to 365 s each on 16 vCPUs (Intel Xeon).", "r²SCAN single point in our DFT code (191 atoms): 1,785 s on 16 vCPUs (Intel Xeon).", "r²SCAN single point in our DFT code (140 atoms): 168 s on 16 vCPUs (Intel Xeon)."]}